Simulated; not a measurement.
{"material": "amorphous Fe₇₈Co₁₂Zr₁₀", "nominal_atomic_percent": {"Co": 12.0, "Fe": 78.0, "Zr": 10.0}, "how_its_cells_were_made": "The learned potential PET-OMat-S 1.0 cooled 4 melts of about 100 atoms (starting temperature 1600 to 2000 K) at 12 to 46 K/ps, with its pressure corrected to DFT's, to 45% of their starting temperature, and then to 300 K in a few ps. VASP, in r²SCAN at one k-point, with collinear spin from a ferromagnetic start, then relaxed each glass's atoms and volume at 0 K. So fast a quench leaves more disorder than a real glass has, and the composition may really crystallise or unmix.", "cell": "Number 1 of 4. One cell's values scatter about the glass's.", "atoms_in_the_cell": {"Co": 12, "Fe": 78, "Zr": 10}, "structure": {"method": "A learned potential's quench, relaxed in r²SCAN by VASP.", "cubic_cell_side_angstrom": 10.899, "positions_angstrom": {"Co": [[7.44, 4.38, 1.53], [6.97, 1.75, 4.87], [8.44, 6.59, 2.52], [7.18, 1.26, 7.12], [2.83, 7.36, 4.59], [3.4, 9.73, 1.08], [0.17, 8.69, 10.42], [9.89, 4.44, 5.91], [4.16, 7.48, 2.54], [4.62, 1.09, 1.68], [1.89, 9.92, 4.88], [5.25, 0.04, 5.66]], "Fe": [[8.87, 8.02, 4.54], [5.81, 4.04, 4.5], [4.92, 6.45, 5.05], [6.3, 10.88, 3.54], [7.13, 0.41, 1.37], [10.64, 3.4, 3.78], [6.39, 8.15, 3.86], [9.38, 1.68, 5.56], [2.16, 7.55, 0.49], [7.71, 10.19, 5.48], [3.72, 4.88, 3.51], [5.17, 2.46, 6.45], [6.63, 7.33, 1.19], [6.53, 7.76, 6.27], [6.57, 3.23, 8.47], [2.46, 0.57, 2.79], [6.72, 2.32, 2.69], [10.65, 8.08, 2.09], [0.98, 2.94, 6.08], [9.63, 7.21, 9.12], [3.83, 5.7, 1.1], [2.99, 2.24, 7.67], [3.97, 4.27, 8.25], [10.85, 9.03, 8.01], [5.06, 3.75, 1.83], [8.87, 0.82, 3.36], [1.46, 4.72, 7.71], [6.08, 5.79, 2.91], [2.92, 1.24, 5.37], [1.12, 6.86, 8.88], [7.63, 3.54, 6.16], [4.18, 8.66, 6.22], [9.55, 10.6, 0.92], [10.25, 9.83, 5.51], [7.56, 5.9, 5.05], [8.76, 2.26, 1.39], [1.06, 2.56, 8.83], [0.37, 1.71, 1.99], [3.12, 6.42, 7.02], [1.08, 10.19, 0.96], [9.1, 10.86, 7.45], [7.19, 7.57, 9.5], [6.25, 2.44, 0.18], [1.71, 8.37, 6.6], [10.5, 2.41, 10.67], [10.34, 4.92, 9.33], [3.41, 4.0, 5.81], [2.05, 8.74, 2.75], [8.92, 9.47, 9.39], [10.8, 0.19, 9.65], [5.7, 5.02, 6.79], [5.11, 10.79, 10.57], [8.45, 5.88, 10.84], [8.32, 3.89, 3.72], [10.5, 6.75, 6.61], [9.96, 4.38, 1.42], [1.35, 5.4, 5.28], [5.14, 7.07, 8.13], [10.02, 5.83, 4.03], [8.31, 3.64, 10.23], [10.76, 6.43, 0.35], [4.84, 8.06, 10.63], [5.07, 1.45, 8.77], [2.08, 3.04, 3.92], [2.84, 3.01, 1.74], [0.55, 1.13, 4.44], [8.9, 8.11, 0.51], [0.51, 7.82, 4.52], [7.08, 9.46, 10.89], [10.86, 10.16, 3.15], [8.12, 9.31, 2.57], [4.03, 9.86, 3.85], [5.53, 9.43, 1.84], [8.66, 8.38, 7.1], [3.67, 10.81, 7.33], [4.09, 3.23, 10.44], [4.49, 2.07, 3.86], [3.36, 6.27, 9.56]], "Zr": [[5.84, 5.23, 10.24], [0.97, 0.41, 7.18], [8.05, 5.59, 7.88], [2.51, 1.15, 10.51], [9.59, 2.73, 7.96], [6.2, 9.75, 8.12], [1.68, 4.43, 10.59], [1.44, 5.79, 2.59], [2.83, 9.05, 9.1], [7.91, 0.97, 9.78]]}}, "density": {"method": "The volume that VASP's r²SCAN gave after the learned potential's quench.", "known_error": "Against 31 measured amorphous metals it was 3% high on average, and its root-mean-square error in a change was 9%.", "g_per_cm3": 7.66}}